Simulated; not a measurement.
{"formula": "Pb4(BO3)2(SO4)", "space_group": "P2_1/c", "property": "relaxed structure and ground state", "method": {"name": "vdW-DF2", "program": "VASP 6.6.1", "in_general": "The crystal is relaxed with density functional theory in VASP, a plane-wave PAW code, using vdW-DF2, a nonlocal van der Waals functional, with spin. DFT starts from a learned potential's guess (PET-MAD or PET-OMat) where that lies near the starting structure, and from the starting structure too where the guess goes far. A few collinear magnetic orders are tried wherever a moment survives, and the relaxation keeps the starting symmetry unless such an order lowers it. All this is at 0 K, for perfectly ordered crystals, without zero-point energy, spin–orbit coupling or a Hubbard U. VASP gives the energies, forces and stresses, and our own optimiser moves the atoms and the cell, with the stress corrected for the finite cutoff.", "caveats": ["Spin–orbit coupling, which is left out, may narrow this gap. In our tests on 186 insulators with lead, pooled over methods from PBE and r²SCAN to hybrids and G₀W₀, it took 0.3 eV off the gap in the median, and up to 1.4."]}, "values": {"volume_Å3_per_atom": 15.93, "density_g_per_cm3": 6.39, "formation_energy_eV_per_atom": -1.844, "band_gap_eV": 2.82, "least_direct_gap_eV": 2.91, "magnetic_order": "none"}, "structure": {"cell": {"a": 7.076, "b": 16.468, "c": 9.927, "beta": 110.57}, "sites": [["Pb", "4e", -0.0021, 0.1828, 0.4217], ["Pb", "4e", 0.1428, 0.0616, 0.7927], ["Pb", "4e", 0.3532, 0.0714, 0.2056], ["Pb", "4e", 0.4483, 0.6713, 0.9083], ["B", "4e", 0.2074, 0.2465, 0.2303], ["B", "4e", 0.2599, 0.5033, 0.9978], ["S", "4e", 0.2766, 0.6299, 0.5081], ["O", "4e", 0.0617, 0.2014, 0.7458], ["O", "4e", 0.0769, 0.5957, 0.5011], ["O", "4e", 0.1829, 0.5073, 0.8471], ["O", "4e", 0.2304, 0.0657, 0.5696], ["O", "4e", 0.2626, 0.2471, 0.1101], ["O", "4e", 0.2847, 0.185, 0.3343], ["O", "4e", 0.2896, 0.7201, 0.5433], ["O", "4e", 0.3052, 0.6176, 0.3656], ["O", "4e", 0.3689, 0.5696, 0.0724], ["O", "4e", 0.4442, 0.5881, 0.6285]], "relaxed_in": "vdW-DF2", "starting_structure": "a measured one from the Crystallography Open Database", "before_relaxation": {"space_group": "P2_1/c", "cell": {"a": 6.936, "b": 15.878, "c": 9.605, "beta": 110.77}, "sites": [["Pb", "4e", 0.0065, 0.1779, 0.4249], ["Pb", "4e", 0.1447, 0.0603, 0.7964], ["Pb", "4e", 0.3497, 0.0714, 0.2047], ["Pb", "4e", 0.4379, 0.6756, 0.9053], ["B", "4e", 0.2041, 0.2479, 0.2257], ["B", "4e", 0.263, 0.5039, 0.9989], ["S", "4e", 0.2847, 0.6338, 0.512], ["O", "4e", 0.0576, 0.1973, 0.7388], ["O", "4e", 0.0853, 0.5986, 0.4966], ["O", "4e", 0.1791, 0.5066, 0.8438], ["O", "4e", 0.2309, 0.0648, 0.5754], ["O", "4e", 0.2607, 0.2471, 0.1042], ["O", "4e", 0.2796, 0.1848, 0.3329], ["O", "4e", 0.2956, 0.7232, 0.5596], ["O", "4e", 0.3177, 0.631, 0.369], ["O", "4e", 0.3844, 0.5701, 0.0724], ["O", "4e", 0.4489, 0.589, 0.6284]]}}, "measured": ["Measured at 294 K: a = 6.936 Å, b = 15.878 Å, c = 9.605 Å and β = 110.77° (Ruan et al., Journal of Solid State Chemistry, 2018; COD 1561146). The relaxed volume is 9.5% larger. In the measured cell, the relaxed fractional coordinates put every atom within 0.23 Å of its measured place."], "notes_on_the_results": {"notes": ["Relaxed Pb₄(BO₃)₂(SO₄): space group P2_1/c, 68 atoms in the primitive cell, 15.93 Å³ per atom, 6.39 g/cm³", "Neighbours: Pb1 has 5 O at 2.42 to 2.73 Å [2 more O at 3.10 Å]. Pb2 has 4 O at 2.38 to 2.78 Å [PbO₄, all to one side, with angles of 71 to 157°; 1 more O at 3.03 Å]. Pb3 has 5 O (3 at 2.38 to 2.51 and 2 at 2.85 to 2.87 Å) [2 more O at 3.04 Å]. Pb4 has 5 O at 2.51 to 2.81 Å [1 more O at 3.09 Å]. B1 and B2 have 3 O at 1.38 to 1.41 Å. S has 4 O (1 at 1.50, 1 at 1.51 and 2 at 1.52 Å). O1 has 1 B at 1.39 Å and 2 Pb at 2.38 and 2.73 Å. O2 has 1 S at 1.50 Å. O3, O5 and O9 have 1 B at 1.38 to 1.40 Å and 2 Pb at 2.38 to 2.53 Å. O4 and O6 have 1 B at 1.40 to 1.41 Å and 3 Pb at 2.41 to 2.81 Å. O7 and O10 have 1 S at 1.52 Å and 2 Pb at 2.70 to 2.87 Å. O8 has 1 S at 1.51 Å and 1 Pb at 2.85 Å (S–O–Pb 132°). The shortest Pb–B distance is 2.98 Å and Pb–Pb 3.69 Å.", "DFT ends in this structure both from the starting structure and from a learned potential's guess.", "Formation energy: −1.844 eV per atom, from fcc Pb (space group Fm-3m), α-rhombohedral B (space group R-3m), orthorhombic S₈ (space group Fddd) and O₂ molecules.", "Magnetism: no moments survive from a start with parallel spins.", "Band gap (vdW-DF2): 2.82 eV, indirect, from the zone-boundary point k = (0, 0.5, 0.5) to Γ. The least direct gap is 2.91 eV, at Γ. Spin–orbit coupling, which is left out, may narrow this gap. In our tests on 186 insulators with lead, pooled over methods from PBE and r²SCAN to hybrids and G₀W₀, it took 0.3 eV off the gap in the median, and up to 1.4. Here k is in the reciprocal axes of the conventional cell."]}, "run_times": {"this_calculation": ["The learned potential PET-MAD, first guess at the structure, which DFT may not use (68 atoms): 17 s on 4 vCPUs (Intel Xeon).", "VASP, vdW-DF2 single point, 2 runs (68 atoms, 6 k-points, spin-polarised, light settings): 10 to 12 min each on 32 vCPUs (AMD EPYC).", "The learned potential PET-OMat, finite-difference Hessian to precondition DFT's relaxation, 3 runs (68 atoms): 22 to 28 s each on 4 vCPUs (Intel Xeon), summing to 73 s.", "VASP, vdW-DF2 relaxation, 3 runs (68 atoms): from 54 min (24 k-points, 3 steps) to 55 min (6 k-points, 10 steps) on 32 vCPUs (AMD EPYC), summing to 2.7 h.", "VASP, vdW-DF2 single point with band energies (68 atoms, 12 k-points, bands at 74 k-points): 69 min on 32 vCPUs (AMD EPYC).", "Together these used 136 vCPU-hours."]}}